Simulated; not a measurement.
{"formula": "Pd12Pt3Au", "space_group": "P4/mmm", "property": "magnetocrystalline anisotropy and orbital moments", "method": {"name": "r²SCAN with spin–orbit coupling, in the projected form, by second variation, summed by tetrahedra, without the spins' canting", "program": "dft", "known_error": "On 20 ferromagnetic metals in our tests, given their measured structures and orders, it had the measured easy direction for 16 and the anisotropy constant within a factor of two for 10, but another order can reverse its sign. r²SCAN has no unique form for spins that can tilt. On 60 random magnets with small cells, in the DFT code but with smearing, older PAW data and coarser k-meshes, the spin–orbit part in its multicollinear form, which we trust less, differed from the projected form's by a median of 21%, and had the other sign for 6."}, "notes": ["The anisotropy field is 2K/M, the magnetic hardness is √(K/μ₀M²), and the bound on the energy product is for a coercivity as large as that field.", "With so heavy an element, second variation can be a third off a self-consistent result.", "The anisotropy is for 0 K, and includes the dipolar energy. We haven't tested the orbital moments against measurements.", "An element's sites are numbered as they come in the structure.", "The remaining notes are on the crystal's structure and ground state.", "The magnetic orders were compared without spin–orbit coupling, which is strong on Pt, and can change which is lowest."], "caution": "The crystal's structure or ground state is in some doubt; see the notes after the results.", "values": {"anisotropy_constant_MJ_per_m3": 0.25, "anisotropy_energy_meV_per_magnetic_atom": 0.026, "easy_axis": "c", "direction_is_clear_of_the_k_point_error": true, "anisotropy_field_T": 2.6, "magnetic_hardness_parameter": 2.32, "bound_on_the_energy_product_kJ_per_m3": 12, "spin_magnetisation_T": 0.24, "orbital_moments_μB": {"spins along c": {"Pd1": -0.002, "Pd2": 0.015, "Pd3": -0.003, "Pd4": 0.027, "Pd5": 0.025, "Pt1": 0.171, "Pt2": 0.164, "Au": 0.029}, "spins along a": {"Pd1": 0.028, "Pd2": 0.035, "Pd3": 0.024, "Pd4": 0.011, "Pd5": 0.016, "Pt1": 0.148, "Pt2": 0.191, "Au": 0.026}}}, "structure": {"cell": {"a": 3.93, "c": 15.7}, "sites": [["Pd", "1a", 0, 0, 0], ["Pd", "1b", 0, 0, 0.5], ["Pd", "2g", 0, 0, 0.2483], ["Pd", "4i", 0, 0.5, 0.1243], ["Pd", "4i", 0, 0.5, 0.3719], ["Pt", "1c", 0.5, 0.5, 0], ["Pt", "2h", 0.5, 0.5, 0.2477], ["Au", "1d", 0.5, 0.5, 0.5]], "relaxed_in": "r²SCAN", "starting_structure": "a calculated one from the Alexandria database"}, "ground_state": {"method": "r²SCAN", "program": "dft", "energy_above_hull_meV_per_atom": 7, "magnetic_order": "ferromagnetic", "kind_of_order_is_decided_in_this_method": false}, "notes_on_the_results": {"notes": ["Spin–orbit coupling is added to the collinear state by second variation. In r²SCAN the spin moments within atomic spheres are Pd1 0.37, Pd2 0.26, Pd3 0.34, Pd4 0.37, Pd5 0.31, Pt1 0.40, Pt2 0.42, Au 0.05 μB. The magnetic atoms are taken to be those of Pd1, Pd2, Pd3, Pd4, Pd5, Pt1 and Pt2.", "The easy axis is c. Spins at right angles to it, along a, cost 0.0257 meV per magnetic atom more, so K = 0.255 MJ/m³, to within about 0.111 from the k-points and how they are summed. Within the plane, a is easier than [110] by 0.0204 meV per magnetic atom.", "In meV per magnetic atom, the energy along a less that along c is made of +0.0302 from spin–orbit coupling in second variation with smearing, −0.0044 from removing the smearing and −0.0001 from the dipolar fields between the atoms (without a sample's shape). Half the change in each element's spin–orbit energy is Pd −0.0413, Pt +0.0605, Au +0.0073. That splits what two elements cause together equally between them, and would add up to the first part if second order were exact.", "Orbital moments are means over a site's atoms, projected on orthogonalised (Löwdin) atomic orbitals, in second variation, and positive where parallel to the atom's spin.", "The dipolar part is summed over the spin density of the run without spin–orbit coupling. It leaves out each atom's field on itself, taking an atom to be all the points that lie nearest to it.", "In its projected form, r²SCAN sees the spin density only along the direction that is being tested, so a tilt of the spins away from that direction has no exchange field. Symmetry lets the spins cant when they lie along some of these directions. The projected form leaves out the energy of that canting, which can exceed the whole anisotropy, and reverse its sign.", "The finest k-mesh has 5,400 points. The directions' energies are summed on it by tetrahedra, which have no smearing but converge more slowly with the k-mesh. The density, the spin and orbital moments and the elements' shares have a Gaussian smearing of 0.1 eV. The PAW data and the cutoff, of 627 eV, are the defaults of the DFT code.", "The remaining notes are on the crystal's structure and ground state.", "The magnetic order is undecided, since the lowest states are too close to rank with confidence. DFT often gives a metal weak moments that the real one lacks, so this one's may not be real.", "Spin–orbit coupling takes the ground state's largest spin moment from 0.45 to 0.30 μB."]}, "run_times": {"this_property": ["r²SCAN single point (16 atoms, 200 k-points, spin-polarised): 63 s on 8 vCPUs (Intel Xeon).", "NumPy and SciPy, dipolar sum over the spin density: 13 s on 8 vCPUs (Intel Xeon).", "r²SCAN single point with force-theorem magnetic anisotropy, continued from the converged state, 2 runs (16 atoms, 200 k-points, spin-polarised): 9.0 min (1,600-point k-mesh for the non-self-consistent bands) and 18 min (5,400-point k-mesh for the non-self-consistent bands) on 8 vCPUs (Intel Xeon).", "Together these used 3.8 vCPU-hours."]}}